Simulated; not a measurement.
{"formula": "YRh2Ga2", "space_group": "P4/nmm", "property": "Bader charges", "method": {"name": "r²SCAN, with Bader's analysis of the density", "program": "our DFT code", "known_error": "In our tests on over 100 crystals, our DFT code's and VASP's mean charges of an element differed by 0.01 e in the median, and by about 0.3 e at most, in perchlorates, where our DFT code's match a calculation with all the electrons."}, "notes": ["Sites are numbered by element in the order of the structure's list, and are given only where an element's atoms differ by 0.05 e or more.", "A Bader charge is not an oxidation state: in a salt it's usually smaller, and in an alloy it also counts how the atoms share the space.", "Our own script averages the atoms' charges, and gives any maximum of the density on a bond between two like atoms of a non-metal or metalloid to those atoms.", "Electrons between the atoms, as in an electride, count as an atom's unless the density has a maximum there."], "caution": "The crystal's structure or ground state is in some doubt; see the notes after the results.", "values": {"mean_charges_e": {"Y": 1.83, "Rh": -1.12, "Ga": 0.21}, "charges_of_unlike_sites_e": {"Rh1": -0.95, "Rh2": -1.3, "Ga1": 0.26, "Ga2": 0.16}, "mean_basin_volumes_Å3": {"Y": 15.7, "Rh": 21.6, "Ga": 14.9}}, "structure": {"origin_choice": 2, "cell": {"a": 4.242, "c": 9.86}, "sites": [["Y", "2c", 0.25, 0.25, 0.2365], ["Rh", "2a", 0.75, 0.25, 0], ["Rh", "2c", 0.25, 0.25, 0.6283], ["Ga", "2b", 0.75, 0.25, 0.5], ["Ga", "2c", 0.25, 0.25, 0.874]], "relaxed_in": "r²SCAN", "starting_structure": "a calculated one from the Open Quantum Materials Database"}, "ground_state": {"method": "r²SCAN", "program": "our DFT code", "energy_above_hull_meV_per_atom": 10, "magnetic_order": "none"}, "notes_on_the_results": {"notes": ["The remaining notes are on the crystal's structure and ground state.", "Another structure of this formula, one from Alexandria in space group I4/mmm, lies 7 meV per atom below the crystal."]}, "run_times": {"this_property": ["Our DFT code, r²SCAN single point with Bader charges (10 atoms, 486 k-points): 26 s on 4 vCPUs (AMD EPYC)."]}}